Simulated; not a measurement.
{"formula": "LaSeF", "space_group": "P-6m2", "property": "Pockels effect", "method": {"name": "r²SCAN perturbation theory for χ⁽²⁾, the Raman tensors, the Born charges and the vibrations at Γ, in a clamped cell at 0 K and at low optical frequency", "program": "The DFT code, with our own scripts for combining those by Veithen, Gonze and Ghosez's formula", "known_error": "In our tests on ten bulk crystals with gaps over 1.5 eV in r²SCAN, a main entry was typically 16% from the measured one and 0.6 to 1.3 times it, but three or four times off against films of AlN and GaN, and other entries were rougher."}, "notes": ["r is in Voigt's notation, with x along a and z along c. Symmetry gives the entries that aren't listed, and all change sign in the inverted crystal.", "Each largest value is over all polarisations of the light and directions of the field. The field's sense, which isn't given, is the one that makes r positive, and its parts' signs follow that.", "A field E changes the refractive index n by −n³rE/2.", "The remaining notes are on the crystal's structure and ground state.", "The gap in r²SCAN is typically 20 to 30% too narrow, by our tests."], "caution": "The crystal's structure or ground state is in some doubt; see the notes after the results.", "values": {"largest_r_pm_per_V": 6.81, "largest_n3r_pm_per_V": 91.4, "largest_n3r_over_the_permittivity_along_the_field_pm_per_V": 5.99, "of_the_largest_r": {"light_polarised": "along a", "field": "at θ = 90° from z and φ = 90° from x", "electrons_part_pm_per_V": 3.73, "ions_part_pm_per_V": 3.08, "clamped_permittivity_along_the_field": 15.3, "vibrations_that_give_most": [{"frequency_cm-1": 129, "part_pm_per_V": 3.42, "kinetic_energy": "65% on Se and 35% on La"}]}, "r_pm_per_V": {"r22": -6.81}, "electrons_parts_pm_per_V": {"r22": -3.73}, "ions_parts_pm_per_V": {"r22": -3.08}, "refractive_indices_for_light_polarised": {"across c": 2.376, "along c": 2.475}}, "structure": {"cell": {"a": 4.199, "c": 4.206}, "sites": [["La", "1a", 0, 0, 0], ["Se", "1d", "1/3", "2/3", 0.5], ["F", "1e", "2/3", "1/3", 0]], "relaxed_in": "r²SCAN", "starting_structure": "a calculated one from the Alexandria database"}, "ground_state": {"method": "r²SCAN", "program": "dft", "energy_above_hull_meV_per_atom": 16, "magnetic_order": "none"}, "notes_on_the_results": {"notes": ["The electrons' response keeps r²SCAN's own gap, which is about 1.7 eV on its k-mesh, though a mesh can miss the band edges. The cell is clamped, as above its acoustic resonances, so the part that a piezoelectric strain adds is left out.", "The product n³r is largest for about the same light and field as r.", "The ratio of n³r to the clamped permittivity along the field is largest for about the same light and field as r.", "The remaining notes are on the crystal's structure and ground state.", "The crystal lies 16 meV per atom above another structure of this formula, one from the Materials Project in space group P6_3/mmc."]}, "run_times": {"this_property": ["r²SCAN DFPT Raman tensors and χ⁽²⁾ with their ground state (3 atoms, 6×6×6 k-mesh, 8×8×8 k-mesh for the density and further k-points of its own for the field's response): 26 s on 16 vCPUs (AMD EPYC).", "r²SCAN DFPT Γ-point phonons, permittivity and Born charges with their ground state (3 atoms, 7×7×7 k-mesh, further k-points of its own for the field's response): 30 s on 4 vCPUs (Intel Xeon).", "Together these used 8.9 vCPU-minutes."]}}